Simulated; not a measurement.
{"formula": "Mg3CrN3", "space_group": "P6_3/mmc", "property": "band gap", "method": {"name": "HSE06, without phonons or spin–orbit coupling", "program": "dft", "known_error": "In our tests on 44 magnetic insulators of 3d metals, HSE06 missed the measured gap, mostly an edge of absorption, by 0.7 eV on average, and was usually too wide."}, "notes": ["Whether the gap is direct is judged in the zone of the magnetic cell, which is twice as large as the crystal's primitive cell and folds its bands.", "HSE06 can open a false gap in a magnetic chalcogenide, pnictide or intermetallic compound of V, Cr, Fe, Co or Ni that is really a metal, or make a real gap far too wide: in one of our tests three times the measured one.", "The remaining notes are on the crystal's structure and ground state.", "r²SCAN can choose the wrong magnetic order, or give one to a crystal that really has none."], "caution": "The crystal's structure or ground state is in some doubt; see the notes after the results.", "structure": {"cell": {"a": 6.851, "c": 4.348}, "sites": [["Mg", "6h", 0.8283, 0.6566, 0.25], ["Cr", "2c", "1/3", "2/3", 0.25], ["N", "6h", 0.184, 0.368, 0.25]], "relaxed_in": "r²SCAN", "starting_structure": "a calculated one from the Alexandria database"}, "values": {"band_gap_eV": 1.63, "gap_type": "indirect, but nearly direct", "least_direct_gap_eV": 1.64, "sizes_of_the_largest_moments_within_atomic_spheres_μB": {"Cr": 0.81}}, "ground_state": {"method": "r²SCAN", "program": "dft", "energy_above_hull_meV_per_atom": 129, "band_gap_eV": 0.34, "magnetic_order": "antiferromagnetic"}, "notes_on_the_results": {"notes": ["The remaining notes are on the crystal's structure and ground state.", "Another structure of this formula, one built by analogy with a form of Ca₃CrN₃, in space group Cmcm, lies 41 meV per atom below the crystal.", "In its magnetic order, a distortion strains the crystal by up to 1.1% and shifts atoms by up to 0.05 Å, which is averaged out in the structure that is given."]}, "run_times": {"this_property": ["HSE06 single point with band energies (28 atoms, 30 k-points, bands at 8 k-points, spin-polarised): 2.7 min on 16 vCPUs (Intel Xeon)."]}}